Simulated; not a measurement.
{"formula": "AgBiSe2", "space_group": "R-3m", "property": "infrared spectrum", "method": {"name": "r²SCAN, from the harmonic vibrations at Γ and the Born charges", "program": "dft", "known_error": "In our tests of r²SCAN on 200 measured infrared and Raman lines of 41 crystals, half of the frequencies were within 1.6% and nine in ten within 7%, soft ones worst, but no intensity was compared with a measurement."}, "notes": ["By symmetry, the optical modes are A1g + Eg, seen in Raman spectra alone; and 2A2u + 2Eu, seen in infrared spectra alone.", "The lines are at their harmonic, transverse frequencies. Stability away from Γ wasn't calculated. Intensities are areas, averaged over directions and for a mole of the formula as it's written. A relative one has the largest as 100, and is null where symmetry forbids the line. Brackets give the direction of the field that is absorbed. Only the main shares of the kinetic energy are given. A line with no motion named may still stretch bonds.", "The remaining notes are on the crystal's structure and ground state.", "A measured crystal that otherwise matches it is reported with a distortion to a lower symmetry, which the calculated one lacks.", "r²SCAN puts Cu's and Ag's filled d levels too high, so such a compound's gap is typically 0.6 to 1.1 eV too narrow, and can close.", "With spin–orbit coupling a gap in r²SCAN is usually too narrow, so it needn't be nearer the real one than the gap without."], "caution": "Some of these results are doubtful; see the notes after them.", "values": {"infrared_active_lines": 4, "strongest_line_cm-1": 62, "its_intensity_km_per_mol": 844, "total_intensity_km_per_mol": 1721, "highest_polar_longitudinal_frequency_cm-1": 160, "lines": [{"frequency_cm-1": 62, "symmetry": "Eu (⊥ c)", "relative_intensity": 100, "raman_active": false, "kinetic_energy": "Bi 56%, Se 30%", "motion": "stretches Bi–Se"}, {"frequency_cm-1": 62, "symmetry": "A2u (∥ c)", "relative_intensity": 19, "raman_active": false, "kinetic_energy": "Ag 71%, Se 26%", "motion": "stretches Ag–Se"}, {"frequency_cm-1": 70, "symmetry": "Eu (⊥ c)", "relative_intensity": 67, "raman_active": false, "kinetic_energy": "Ag 63%, Se 36%", "motion": "stretches Ag–Se"}, {"frequency_cm-1": 123, "symmetry": "Eg", "relative_intensity": null, "raman_active": true, "kinetic_energy": "Se 100%"}, {"frequency_cm-1": 139, "symmetry": "A2u (∥ c)", "relative_intensity": 18, "raman_active": false, "kinetic_energy": "Bi 53%, Se 41%", "motion": "stretches Bi–Se"}, {"frequency_cm-1": 156, "symmetry": "A1g", "relative_intensity": null, "raman_active": true, "kinetic_energy": "Se 100%"}]}, "structure": {"cell": {"a": 4.171, "c": 19.793}, "sites": [["Ag", "3a", 0, 0, 0], ["Bi", "3b", 0, 0, 0.5], ["Se", "6c", 0, 0, 0.2538]], "relaxed_in": "r²SCAN", "starting_structure": "a calculated one from the Materials Project"}, "ground_state": {"method": "r²SCAN", "program": "dft", "energy_above_hull_meV_per_atom": 0, "magnetic_order": "none"}, "notes_on_the_results": {"notes": ["The Born charges, as means over directions and each element's atoms, are 2.13 for Ag, 5.54 for Bi and −3.84 for Se.", "Spin–orbit coupling more than halves the gap in r²SCAN, so these values, which leave it out, may be far off.", "The remaining notes are on the crystal's structure and ground state.", "Learned potentials relaxed some other structures of this formula and put them higher, and DFT didn't calculate them, so one may still be lower."]}, "run_times": {"this_property": ["r²SCAN DFPT Γ-point phonons, permittivity and Born charges with their ground state (4 atoms, 256 k-points, 864-point k-mesh for the field's response in a reduced basis): 2.2 min on 16 vCPUs (Intel Xeon)."]}}